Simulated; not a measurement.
{"formula": "Sc6RuIr5", "space_group": "Cmmm", "property": "Mössbauer parameters", "of": {"nucleus": "193Ir"}, "method": {"name": "r²SCAN", "program": "dft", "known_error": "These runs use's own PAW data, which differ from the ground state's."}, "notes": ["Spin–orbit coupling is left out, which can move the gradients at and beside Ir. In our tests it moved some heavy elements' by next to nothing, and Bi's in Bi₂Se₃ by over half."], "caution": "Some of these results are doubtful; see the notes after them.", "values": {"sites": {"Ir1": {"isomer_shift_mm_per_s": 1.17, "quadrupole_splitting_mm_per_s": -1.57, "Vzz_1e21_V_per_m2": -10.2, "asymmetry": 0.09, "Vzz_axis": "along c"}, "Ir2": {"isomer_shift_mm_per_s": 1.23, "quadrupole_splitting_mm_per_s": 1.02, "Vzz_1e21_V_per_m2": 6.59, "asymmetry": 0.05, "Vzz_axis": "along c"}, "Ir3": {"isomer_shift_mm_per_s": 1.05, "quadrupole_splitting_mm_per_s": null}}, "mean_isomer_shift_mm_per_s": 1.15}, "structure": {"cell": {"a": 4.536, "b": 13.605, "c": 6.408}, "sites": [["Sc", "4k", 0, 0, 0.2476], ["Sc", "8n", 0, 0.3344, 0.2484], ["Ru", "2b", 0.5, 0, 0], ["Ir", "2c", 0.5, 0, 0.5], ["Ir", "4i", 0, 0.1667, 0], ["Ir", "4j", 0, 0.167, 0.5]], "relaxed_in": "r²SCAN", "starting_structure": "a calculated one from the Alexandria database"}, "ground_state": {"method": "r²SCAN", "program": "dft", "energy_above_hull_meV_per_atom": 0, "magnetic_order": "none"}, "notes_on_the_results": {"notes": ["The parameters are for atoms at rest. Velocities are for the γ ray of 73 keV. The splitting has the sign of eQVzz, for the ground level's tabulated quadrupole moment Q of +751 mb (Stone, IAEA, INDC(NDS)-0833, 2021). A site's number counts its element's sites in the structure's order.", "At Ir1, a coarser mesh of k-points changes the quadrupole splitting by 0.12 mm/s.", "At Ir3 the calculation gives a quadrupole splitting of +0.04 mm/s, from Vzz = +0.26 along a and η = 0.61 (a coarser mesh of k-points changes it by 0.08 mm/s), with Vzz in 10²¹ V/m². The mesh changes the quadrupole splitting by more than its size, so it isn't given as a value.", "By Löwdin's projections in the DFT code, Ir1's d orbitals hold 8.12 electrons, and dxy + dx²−y² − (dxz + dyz)/2 − dz² is −0.02, with z along the axis of Vzz; Ir2's d orbitals hold 8.11 electrons, and dxy + dx²−y² − (dxz + dyz)/2 − dz² is +0.02, with z along the axis of Vzz; Ir3's d orbitals hold 8.13 electrons, and dxy + dx²−y² − (dxz + dyz)/2 − dz² is 0.00, with z along the axis of Vzz. These counts move charge from anions to cations, so they compare only between sites with like neighbours, and to about 0.03 electron. A positive imbalance makes Vzz more positive, but uneven p orbitals, which aren't counted, often outweigh it.", "The isomer shift is against Ir metal, from the density at the nucleus by a straight line that is fitted to the measured shifts of 7 sites. So few sites make the known error itself unsure, and five of them are complex ions, which we calculated in salts of our own choice."]}, "run_times": {"this_property": ["r²SCAN single point with electric field gradients (12 atoms, 960 k-points): 55 s on 4 vCPUs (Intel Xeon).", "r²SCAN single point with electric field gradients on a coarser k-mesh as a check (12 atoms, 432 k-points): 73 s on 4 vCPUs (Intel Xeon).", "r²SCAN single point (12 atoms, 432 k-points): 49 s on 4 vCPUs (AMD EPYC).", "Together these used 12 vCPU-minutes."]}}